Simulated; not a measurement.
{"formula": "La2Rh4BiSb3", "space_group": "P-4m2", "property": "orbital make-up of the electronic states", "method": {"name": "r²SCAN, with Löwdin's projections of the states", "program": "our DFT code", "known_error": "In our tests on 61 crystals, our DFT code and VASP agreed within 0.05 eV on a centre and 1 point on a share nine times in ten, but another choice of orbitals often changes a share by 10 to 60% of itself, and typically moves a centre by 0.1 eV, or by 0.3 for an early metal's d and 0.7 for a metal's p."}, "notes": ["Our DFT code projects the states on free atoms' orbitals, made orthogonal by Löwdin's method, and our own script averages over energy, so counts and shares are approximate.", "A shell's centre is the mean energy of the middle 80% of its filled states, over all its element's atoms, and its marks are the means around their 10% and 90% points. Its count includes its share of the bonds, so a formally empty shell has one too.", "Energies are from the Fermi level, and states are counted down to −12 eV, or −17 for La 5d, Bi 6s, Bi 6p, Sb 5s and Sb 5p. A shell may have gaps between its marks, so its centre is a mean and needn't be a level. Weight in a distant band can pull a mark far out, and the centre too.", "Densities of states are of both spins, and are converged to about 5%, except beside narrow peaks and in dips. Those at the Fermi level are averaged over about 0.1 eV, so beside a steep edge they take in its tail.", "The rest of the states lies in shells that aren't named, such as most elements' outer s, or in no orbital, as between the atoms. Most metals' empty p shells aren't projected on, so their neighbours' counts and shares take in part of that weight.", "The d shell of La is wide enough to take in part of the neighbours' states, so its weight in the filled states and at the Fermi level can be too high.", "The f shell of La is empty in the free atom, so its count is mixed in from other states, and its weight in the filled states and at the Fermi level depends much on the projection.", "These states are calculated without spin–orbit coupling, which would split Bi 6p and Sb 5p.", "The remaining notes are on the crystal's structure and ground state.", "The magnetic orders were compared without spin–orbit coupling, which is strong on Rh, and can change which is lowest."], "caution": "The crystal's structure or ground state is in some doubt; see the notes after the results.", "values": {"filled_shells": {"La 5d": {"electrons_per_atom": 2.1, "centre_eV": -2.38, "lower_mark_eV": null, "upper_mark_eV": -0.3}, "La 4f": {"electrons_per_atom": 0.2, "centre_eV": -1.73, "lower_mark_eV": -4.5, "upper_mark_eV": -0.2}, "Rh 4d": {"electrons_per_atom": 8.5, "centre_eV": -2.58, "lower_mark_eV": -4.5, "upper_mark_eV": -1.1}, "Bi 6s": {"electrons_per_atom": 1.7, "centre_eV": -11.64, "lower_mark_eV": -12.8, "upper_mark_eV": -5.3}, "Bi 6p": {"electrons_per_atom": 3.1, "centre_eV": -3.84, "lower_mark_eV": -6.9, "upper_mark_eV": -0.9}, "Sb 5s": {"electrons_per_atom": 1.5, "centre_eV": -10.16, "lower_mark_eV": -10.8, "upper_mark_eV": -6.2}, "Sb 5p": {"electrons_per_atom": 3.3, "centre_eV": -3.77, "lower_mark_eV": -5.4, "upper_mark_eV": -0.9}}, "states_at_the_fermi_level_per_eV_per_atom": 0.55, "mean_states_per_eV_per_atom_in_ranges_from_the_fermi_level": {"−1.5 to 0 eV": 0.67, "−0.3 to 0 eV": 0.58, "0 to 0.3 eV": 0.6, "0 to 1.5 eV": 0.47}, "shares_at_the_fermi_level_percent": {"Rh 4d": 41, "La 5d": 23, "Sb 5p": 20, "La 4f": 4, "Bi 6p": 4, "Sb 5s": 2, "Bi 6s": 1, "the rest": 6}, "states_at_the_fermi_level_per_eV_per_atom_of_its_element": {"La 5d": 0.62, "La 4f": 0.11, "Rh 4d": 0.57, "Bi 6s": 0.068, "Bi 6p": 0.21, "Sb 5s": 0.03, "Sb 5p": 0.36}}, "structure": {"cell": {"a": 4.581, "c": 10.605}, "sites": [["La", "2g", 0, 0.5, 0.2417], ["Rh", "1a", 0, 0, 0], ["Rh", "1b", 0.5, 0.5, 0], ["Rh", "2g", 0, 0.5, 0.6297], ["Bi", "1c", 0.5, 0.5, 0.5], ["Sb", "1d", 0, 0, 0.5], ["Sb", "2g", 0, 0.5, 0.8718]], "relaxed_in": "r²SCAN", "starting_structure": "a calculated one from the Alexandria database"}, "ground_state": {"method": "r²SCAN", "program": "our DFT code", "energy_above_hull_meV_per_atom": 16, "magnetic_order": "ferromagnetic", "kind_of_order_is_decided_in_this_method": false}, "notes_on_the_results": {"notes": ["Part of La 5d lies far down, among the s bands, which pull its lower mark down to −7.4 eV, so that isn't given as a value.", "Within 1.5 eV of the Fermi level the density of states, per eV and atom and averaged over about 0.1 eV, is highest (0.91) at the lower end of that range. Within 1.5 eV of the Fermi level it is lowest (0.35) at +0.65 eV.", "The remaining notes are on the crystal's structure and ground state.", "The magnetic order is undecided, since the lowest states are too close to rank with confidence. DFT often gives a metal weak moments that the real one lacks, so this one's may not be real."]}, "run_times": {"this_property": ["Our DFT code, r²SCAN single point with density of states (10 atoms, 256 k-points, 1,372-point k-mesh for the density of states, spin-polarised): 93 s on 16 vCPUs (AMD EPYC)."]}}